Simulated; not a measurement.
{"molecule": "GeMe3(NEt2)", "what": "The cross section and rate for the ionisation of (diethylamino)trimethylgermane by electrons, with its polarisability, in the gas", "formula": "C7H19GeN", "ligands": {"Me": "methyl", "NEt2": "diethylamido"}, "about": "Each species is calculated as one molecule in vacuum, in its lowest form found. Molecules are chosen to fill series, and some have never been made.", "series": ["The ions of MMe3(NEt2), in the gas", "The ions of Ge(NEt2)X3, in the gas", "The ions of GeMe3X, in the gas"], "method": {"structure": "The lowest form found of the neutral, a singlet, from starts that the learned potential OrbMol-v2 proposed. It was relaxed in ωB97X-D3(BJ), in PySCF.", "cross_section": "The binary-encounter-Bethe (BEB) model of Kim and Rudd (Phys. Rev. A 50, 3954), a formula with no fitted constant, on the binding and kinetic energies of Hartree–Fock orbitals from PySCF 2.15.1. Those are in def2-TZVP. The level with the largest share (98%) of the orbital that ωB97X-D3(BJ)'s ion lacks is moved to ωB97M-V's vertical ionisation energy, as is any that lies above that, and the others keep Hartree–Fock's energies, which are often too deep. The rates depend strongly on those levels, so they're rougher than the peak. It's the total over all the ions that a collision gives, but leaves out excitation followed by autoionisation. Orbitals of like energies are listed together. Atoms beyond Ne have that basis uncontracted, and SBKJC core potentials, after Huo and Kim (Chem. Phys. Lett. 319, 576). Ionisation from those cores is left out.", "on_G₀W₀'s_levels": "The same sum, on ωB97X-D3(BJ)'s orbitals in that basis, with their binding energies from PySCF's G₀W₀ (density-fitted, by analytic continuation), and with no level moved. Each estimates a band of the photoelectron spectrum, without spin–orbit coupling, though beyond about 20 eV a real band often breaks up into satellites. Levels that DFT puts deeper than 40 eV only keep DFT's energies, and are marked so. A level's make-up is Löwdin's, in the free atoms' orbitals.", "dipole_and_polarisability": "ωB97M-V without its VV10 term, in PySCF, with all electrons in x2c-TZVPPall and diffuse functions. The polarisability is the electronic part alone, from the dipole in small static fields."}, "checks_against_measurements": ["On 13 measured peak cross sections of main-group molecules (etchants, CO2 and halides of Si, Ga, Ge and Sn), BEB on Hartree–Fock's levels is off by a mean of 1.54 Å² (20.6%), and it misses the limits that were set beforehand (20% in values, 50% in their differences, and 85% of those with the right sign). Its mean signed error is -9.8%, and its largest is 3.71 Å². Its differences between related molecules are 38% off, and 10 of the 11 that are clearly not zero have the right sign. On those 13, BEB on G₀W₀'s levels is off by 22.7%, and misses the limits too. On 7 more (alcohols, oxides of nitrogen and C2H2), which are too few to judge, the two are off by 12.5% and 20.6%, or 16.1% and 19.5% with a rough value for SiMe4.", "The rates, and the cross sections away from the peak, aren't checked.", "On 240 measured photoelectron bands up to 20 eV, of 50 small closed-shell molecules with no metal (matched in order), G₀W₀ is off by a mean of 0.24 eV (1.6%) and at most 1.0 eV, which passes the limit of 3% that was set beforehand. On 58 measured first bands of closed shells, many with heavy atoms, G₀W₀ is off by a mean of 0.15 eV (1.3%) and at most 0.5 eV, which passes the limit of 3% that was set beforehand. Radicals' aren't checked.", "On 16 measured polarisabilities (of hydrides, halides, three metallocenes and OsO4), ωB97M-V is off by a mean of 0.31 Å³ (3.6%), which passes the limit of 6% that was set beforehand, as do its trends. It had no case like this one, so this counts as unchecked."], "vertical_ionisation_energy_eV": {"ωB97M-V": 7.53, "PBE0-D3(BJ)": 7.32, "r²SCAN-D4": 7.2, "B2GP-PLYP-D3(BJ)": 7.5}, "Hartree–Fock_orbitals_[binding_eV,kinetic_eV,electrons]": [[9.0, 43.7, 2, "moved to the ionisation energy"], [11.2, 28.7, 4], [11.7, 34.3, 2], [12.8, 32.0, 2], [13.6, 30.3, 4], [13.8, 30.6, 2], [14.6, 26.7, 6], [14.8, 28.2, 4], [15.2, 24.7, 4], [15.3, 27.3, 2], [15.8, 26.7, 2], [16.7, 22.5, 2], [17.1, 27.8, 2], [18.4, 25.7, 2], [21.1, 34.9, 2], [23.1, 35.1, 2], [24.9, 32.8, 4], [25.7, 35.4, 2], [26.3, 31.3, 2], [27.6, 36.1, 2], [32.1, 44.3, 2], [305.2, 435.9, 14], [422.2, 601.9, 2]], "BEB_cross_section_Å²": {"8 eV": 0.0964, "10 eV": 0.528, "12 eV": 1.09, "15 eV": 2.96, "20 eV": 8.61, "30 eV": 16.9, "50 eV": 23.8, "70 eV": 25.2, "100 eV": 24.4, "200 eV": 19.2, "500 eV": 11.2, "1000 eV": 6.73}, "its_peak": {"eV": 73, "Å²": 25.2}, "BEB_rate_coefficient_for_Maxwellian_electrons_m³_per_s": {"kT = 2 eV": {"value": 7.5e-16, "with_the_methods'_highest_and_lowest_ionisation_energies": [7.5e-16, 8.8e-16]}, "kT = 3 eV": {"value": 5.1e-15, "with_the_methods'_highest_and_lowest_ionisation_energies": [5.1e-15, 5.6e-15]}, "kT = 5 eV": {"value": 3.2e-14, "with_the_methods'_highest_and_lowest_ionisation_energies": [3.2e-14, 3.3e-14]}, "kT = 10 eV": {"value": 1.7e-13, "with_the_methods'_highest_and_lowest_ionisation_energies": [1.7e-13, 1.7e-13]}}, "on_G₀W₀'s_levels": {"G₀W₀_levels_[binding_eV,kinetic_eV,electrons,make-up]": [[7.9, 45.3, 2, "68% N 2p"], [10.6, 29.9, 4, "62% C 2p"], [10.9, 33.9, 2, "42% C 2p, 24% H 1s"], [12.1, 32.3, 2, "48% C 2p, 43% H 1s"], [12.6, 31.9, 2, "56% C 2p, 31% H 1s"], [12.9, 30.8, 4, "60% C 2p, 34% H 1s"], [13.7, 27.4, 6, "59% C 2p, 37% H 1s"], [13.9, 29.2, 4, "61% C 2p, 30% H 1s"], [14.3, 25.8, 6, "58% C 2p, 32% H 1s"], [14.7, 27.1, 2, "64% C 2p, 26% H 1s"], [15.5, 22.7, 2, "60% C 2p, 22% H 1s"], [15.8, 28.3, 2, "56% C 2p, 20% H 1s"], [16.8, 26.8, 2, "47% C 2p"], [18.9, 35.2, 2, "29% H 1s, 25% C 2p"], [20.6, 36.1, 2, "36% C 2s, 32% H 1s"], [21.9, 33.7, 4, "51% C 2s, 38% H 1s"], [22.5, 37.9, 2, "44% C 2s, 30% H 1s"], [22.9, 29.8, 2, "46% C 2s, 29% H 1s"], [24.1, 37.0, 2, "58% C 2s, 26% H 1s"], [27.2, 44.6, 2, "39% N 2s, 30% C 2s"], [279.3, 435.5, 14, "99% C 1s", "DFT's"], [391.1, 601.4, 2, "100% N 1s", "DFT's"]], "BEB_cross_section_Å²": {"8 eV": 0.026, "10 eV": 0.407, "12 eV": 1.22, "15 eV": 3.96, "20 eV": 10.5, "30 eV": 19.7, "50 eV": 26.9, "70 eV": 28.1, "100 eV": 27.0, "200 eV": 21.0, "500 eV": 12.1, "1000 eV": 7.31}, "its_peak": {"eV": 70, "Å²": 28.1}, "BEB_rate_coefficient_for_Maxwellian_electrons_m³_per_s": {"kT = 2 eV": 8e-16, "kT = 3 eV": 6e-15, "kT = 5 eV": 3.8e-14, "kT = 10 eV": 2e-13}, "agreement": "Its first level, at 7.85 eV, is 4% above ωB97M-V's vertical ionisation energy. Its peak is 12% above that on Hartree–Fock's levels, and its rate at kT = 3 eV is 17% above theirs."}, "in_ωB97M-V": {"dipole_moment_D": 0.44, "mean_polarisability_Å³": 18.9}, "atoms_in_ωB97X-D3(BJ)_Å": "Ge 0.000 0.000 0.000; C -0.903 -1.725 0.104; H -1.001 -2.049 1.152; H -1.907 -1.655 -0.339; H -0.339 -2.498 -0.439; C -1.057 1.391 0.861; H -1.239 1.120 1.913; H -2.030 1.506 0.361; H -0.538 2.361 0.844; C 1.753 -0.152 0.859; H 2.271 0.818 0.872; H 2.386 -0.872 0.318; H 1.647 -0.503 1.897; C 1.435 2.592 -1.824; C 0.165 1.822 -2.198; N 0.148 0.427 -1.787; C 0.909 -0.478 -2.636; C 0.132 -0.928 -3.874; H 1.410 3.621 -2.220; H 2.336 2.099 -2.223; H 1.548 2.655 -0.729; H -0.709 2.332 -1.759; H 0.016 1.873 -3.292; H 1.187 -1.372 -2.051; H 1.871 -0.024 -2.948; H -0.167 -0.066 -4.492; H 0.739 -1.599 -4.504; H -0.785 -1.459 -3.575", "run_times": ["ωB97X-D3(BJ) relaxations of a neutral species, with its vibrations, and its single points in four functionals and with spin–orbit coupling, and its ions at that structure, its Hartree–Fock orbitals and its dipole in small fields, in PySCF (28 atoms): 1,144 s on 16 vCPUs (AMD EPYC).", "ωB97X-D3(BJ) single points of a neutral and its cation, with the neutral's Hartree–Fock orbitals and G0W0 levels, in PySCF (28 atoms): 187 s on 16 vCPUs (Intel Xeon)."]}